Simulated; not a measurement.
{"formula": "CdGeN2", "space_group": "Pna2_1", "property": "Bader charges", "method": {"name": "r²SCAN, with Bader's analysis of the density", "program": "our DFT code", "known_error": "In our tests on over 100 crystals, our DFT code's and VASP's mean charges of an element differed by 0.01 e in the median, and by about 0.3 e at most, in perchlorates, where our DFT code's match a calculation with all the electrons."}, "notes": ["A Bader charge is not an oxidation state: in a salt it's usually smaller, and in an alloy it also counts how the atoms share the space.", "Our own script averages the atoms' charges, and gives any maximum of the density on a bond between two like atoms of a non-metal or metalloid to those atoms.", "The remaining notes are on the crystal's structure and ground state.", "The gap in r²SCAN is typically 20 to 30% too narrow, by our tests."], "structure": {"cell": {"a": 5.613, "b": 6.892, "c": 5.426}, "sites": [["Cd", "4a", 0.0788, 0.1237, 0], ["Ge", "4a", 0.0662, 0.6254, 0.0033], ["N", "4a", 0.0476, 0.5927, 0.3435], ["N", "4a", 0.1142, 0.1576, 0.4152]], "relaxed_in": "r²SCAN", "starting_structure": "a calculated one from the Materials Project"}, "values": {"mean_charges_e": {"Cd": 1.06, "Ge": 2.09, "N": -1.58}, "mean_basin_volumes_Å3": {"Cd": 16.1, "Ge": 8.8, "N": 13.8}}, "ground_state": {"method": "r²SCAN", "program": "our DFT code", "energy_above_hull_meV_per_atom": 0, "magnetic_order": "none"}, "run_times": {"this_property": ["Our DFT code, r²SCAN single point with Bader charges (16 atoms, 200 k-points): 47 s on 4 vCPUs (Intel Xeon)."]}}